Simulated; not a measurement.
{"formula": "YMnO3", "space_group": "P6_3/mmc", "property": "relaxed structure and formation energy", "method": {"name": "r²SCAN+U (U = 1.7 eV on Mn)", "program": "dft", "known_error": "On oxides and halides with a U in our tests, it missed measured formation enthalpies by 0.03 eV per atom and volumes by 1% on average. Its competing phases and elements may have used any of our builds. Put on one zero, their energies agreed within 0.13 meV per atom in nine of ten, but about one magnetic run in fifty ended in another state."}, "notes": ["A learned potential took the relaxation's first steps, and DFT finished it. No distortion of lower symmetry was looked for, except any that an order of spins or orbitals brings, so the crystal may be unstable against one.", "The hull is built from a list of measured and predicted phases of these elements, in the same method. Most of those were relaxed by a learned potential and then loosely by DFT, which in a few left the potential's cell as it was.", "The energies of the metals with a U, and of O₂, F₂ and Cl₂, each have a shift that is fitted to measured formation enthalpies.", "A label such as O1 counts that element's sites, in the structure's order.", "The formation energy is relative to hcp Y (ferromagnetic in r²SCAN, unlike the real metal; the moments lower that metal by about 40 meV per Y atom), Mn's fitted energy and O₂'s fitted energy.", "A real form can lie above another if it is made at high pressure or temperature. DFT can also misrank two forms, as r²SCAN puts rutile above anatase, and hcp Co above bcc.", "Its gap is called direct or indirect in the zone of the magnetic cell, which is twice as large as the crystal's primitive cell and folds its bands.", "In our tests on oxides, the gap in r²SCAN with a U missed measured ones by 0.5 eV on average, and was about as often too wide as too narrow.", "r²SCAN+U can choose the wrong magnetic order, or give one to a crystal that really has none."], "caution": "Some of these results are doubtful; see the notes after them.", "values": {"formation_energy_eV_per_atom": -3.025, "energy_above_hull_meV_per_atom": 22, "band_gap_eV": 1.13, "gap_is_direct": false, "least_direct_gap_eV": 1.33, "density_g_per_cm3": 5.1, "volume_Å3_per_atom": 12.5, "magnetic_order": "antiferromagnetic", "kind_of_order_is_decided_in_this_method": true, "net_moment_μB_per_formula_unit": 0.0, "dimensions_of_bonding": 3, "is_polar": false, "nearest_neighbours_Å": {"Mn–O": 1.86, "Y–O": 2.28}, "neighbours": {"Y": "8 O (6 at 2.28 and 2 at 2.81 Å)", "Mn": "5 O (2 at 1.86 and 3 at 2.07 Å) [MnO₅ trigonal bipyramid]", "O1": "3 Mn at 2.07 Å and 2 Y at 2.81 Å", "O2": "1 Mn at 1.86 Å and 3 Y at 2.28 Å"}, "shortest_distances_of_other_pairs_Å": {"Y–Mn": 3.49, "Y–Y": 3.58, "Mn–Mn": 3.58}, "lowest_mixture_of_other_formulas": [{"formula": "Y2O3", "space_group": "Ia-3", "share_of_atoms": 0.4, "formation_energy_eV_per_atom": -3.96, "structure_is_from": "the Materials Project"}, {"formula": "YMn2O5", "space_group": "Pbam", "share_of_atoms": 0.32, "formation_energy_eV_per_atom": -2.673, "structure_is_from": "the Materials Project"}, {"formula": "Mn3O4", "space_group": "I4_1/amd", "share_of_atoms": 0.28, "formation_energy_eV_per_atom": -2.061}], "energy_above_that_mixture_meV_per_atom": -8}, "measured": ["Measured on YMnO3 (hexagonal, P63cm): density 5.14 g/cm³ (single crystal).", "Measured on YMnO3 (hexagonal, P63cm): optical gap 1.28 eV (single crystal, 298 K, absorption edge).", "Measured on YMnO3 (P63cm): optical gap 1.35 eV (powder, absorption edge).", "Measured on YMnO3 (hexagonal, P63cm): saturation moment per atom 0.04 μB (in a saturating field, average per Mn over oxygen-deficient strained film on Al2O3 with coexisting ferromagnetic and antiferromagnetic regions, SQUID magnetometry).", "Measured on YMnO3 (P63cm): volume 12.41 Å³/atom (293 K, diffraction).", "Measured on YMnO3 (P63cm): volume 12.52 Å³/atom (200 K, diffraction)."], "structure": {"cell": {"a": 3.582, "c": 11.252}, "sites": [["Y", "2a", 0, 0, 0], ["Mn", "2c", "1/3", "2/3", 0.25], ["O", "2b", 0, 0, 0.25], ["O", "4f", "1/3", "2/3", 0.0846]], "relaxed_in": "r²SCAN+U (U = 1.7 eV on Mn)", "before_relaxation": {"source": "a calculated one from the Materials Project", "space_group": "P6_3/mmc", "cell": {"a": 3.582, "c": 11.254}, "sites": [["Y", "2a", 0, 0, 0], ["Mn", "2c", "1/3", "2/3", 0.25], ["O", "2b", 0, 0, 0.25], ["O", "4f", "1/3", "2/3", 0.0845]]}}, "notes_on_the_results": {"notes": ["Through its 8 O, Y shares edges with 6 Y and 6 Mn, and corners with 2 Y. Through its 5 O, Mn shares edges with 6 Y, and corners with 6 Mn (Mn–O–Mn 120°).", "The crystal lies 22 meV per atom above another structure of this formula, a measured one (COD 2011820) in space group P6_3cm. That structure has a formation energy of −3.046 eV per atom and 12.5 Å³ per atom, and is listed with 30 atoms in its primitive cell. On its own mesh of k-points, that structure's gap is 1.3 eV in r²SCAN+U (a full calculation may find another magnetic order, and a gap that differs by about 1 eV).", "The relaxed crystal is itself among the listed phases, one from the Materials Project, and the Materials Project or the COD lists a sample in its space group.", "In its magnetic order, a distortion strains the crystal by up to 0.3%, which is averaged out in the structure that is given.", "Occupations of the d shells' natural orbitals, out of 1 for each spin, with U = 1.7 eV on Mn: Mn, majority 1.00 × 2, 0.99 × 2, 0.46 and minority 0.26, 0.10, 0.09 × 3.", "The electrons with a U may settle in several states, and this is the lowest that a search found in this cell."]}, "run_times": {"relaxation_and_ground_state": ["r²SCAN+U single point, 10 runs (spin-polarised): from 8 s (10 atoms, 98 k-points) to 11 s (20 atoms, 24 k-points, light settings) on 4 vCPUs (AMD EPYC), summing to 95 s.", "r²SCAN+U single point, 8 runs (spin-polarised): from 7 s (10 atoms, 980 k-points) to 37 s (20 atoms, 490 k-points) on 16 vCPUs (AMD EPYC), summing to 2.2 min.", "r²SCAN+U search for the lowest filling of the orbitals, 2 runs (spin-polarised, light settings): 10 s (10 atoms, 32 k-points) and 13 s (20 atoms, 18 k-points) on 4 vCPUs (AMD EPYC).", "r²SCAN+U relaxation, 2 runs (spin-polarised): 12 s (20 atoms, 32 k-points, 5 steps) and 14 s (10 atoms, 484 k-points, 6 steps) on 16 vCPUs (AMD EPYC).", "r²SCAN+U single point with band energies, 2 runs (20 atoms, 490 k-points, spin-polarised): 31 s (bands at 8 k-points) and 33 s (bands at 78 k-points) on 16 vCPUs (AMD EPYC).", "Together these used 67 vCPU-minutes."]}}